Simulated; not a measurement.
{"formula": "SrMgSi", "space_group": "Pnma", "property": "quasiparticle band gap", "method": {"name": "G₀W₀ from HSE06, without phonons or spin–orbit coupling, but for the values that name the coupling", "program": "dft", "known_error": "In our tests on six crystals whose gaps in r²SCAN are too narrow to start from, G₀W₀ from HSE06 without spin–orbit coupling was 0.1 to 0.5 eV wider than the measured gap."}, "notes": ["For the gap with spin–orbit coupling, each band edge is moved as the coupling moves it in r²SCAN.", "The DFT code gives the quasiparticle levels, and our own scripts extrapolate them in plane waves and k-points and interpolate them onto a denser mesh of k-points.", "Coordinates of k are in the reciprocal axes of the conventional cell.", "The remaining notes are on the crystal's structure and ground state.", "A real form can lie above another if it is made at high pressure or temperature. DFT can also misrank two forms, as r²SCAN puts rutile above anatase, and hcp Co above bcc."], "caution": "Some of these results are doubtful; see the notes after them.", "values": {"band_gap_eV": 0.49, "gap_type": "indirect, but nearly direct", "valence_top_at": "near k = (0, 0.06, 0)", "conduction_bottom_at": "Γ", "least_direct_gap_eV": 0.51, "least_direct_gap_at": "Γ", "numerical_error_eV": 0.05, "quasiparticle_weight_at_valence_top": 0.75, "quasiparticle_weight_at_conduction_bottom": 0.76, "gap_between_the_same_states_in_HSE06_eV": 0.35, "gap_between_the_same_states_with_bare_exchange_eV": 3.7, "band_gap_with_spin_orbit_eV": 0.5, "gap_type_with_spin_orbit": "direct", "valence_top_with_spin_orbit_at": "Γ", "least_direct_gap_with_spin_orbit_eV": 0.5}, "structure": {"cell": {"a": 7.82, "b": 4.597, "c": 8.476}, "sites": [["Sr", "4c", 0.0139, 0.25, 0.1843], ["Mg", "4c", 0.1427, 0.25, 0.5646], ["Si", "4c", 0.2824, 0.25, 0.8923]], "relaxed_in": "r²SCAN", "starting_structure": "a calculated one from the Materials Project"}, "ground_state": {"method": "r²SCAN", "program": "dft", "energy_above_hull_meV_per_atom": 12, "band_gap_eV": 0.24, "magnetic_order": "none"}, "notes_on_the_results": {"notes": ["Those differ slightly, which adds to the error of any difference between the runs, and can by itself fail a check.", "At their nearest, the two edges' k-points lie 0.08 Å⁻¹ apart.", "On 54 k-points, with the screening and the empty bands cut off at 100 eV, G₀W₀'s gap is an unconverged 0.47 eV. Extrapolating the mesh, from 32 and 54 points, changes that by 0.00 eV. Extrapolating the basis, by runs with harder PAW files and cutoffs of up to 260 eV on a coarser mesh, and by a remainder that is fitted to higher cutoffs in small cells, changes it by +0.02 eV. The numerical error is about ±0.05 eV, mostly from the basis.", "Spin–orbit coupling changes r²SCAN's gap by under 0.02 eV.", "With the coupling, r²SCAN's least direct gap is 0.26 eV. Its bands are taken not to be inverted, since the states on the gap's two sides don't exchange their weights on the elements.", "The remaining notes are on the crystal's structure and ground state.", "The crystal lies 12 meV per atom above another structure of this formula, one built by analogy with a form of BaMgSi, in space group P4/nmm."]}, "run_times": {"this_property": ["G₀W₀@HSE06 quasiparticle energies with their ground state (12 atoms, 32 k-points, 740 bands, 100 eV screening cutoff): 57 s on 16 vCPUs (AMD EPYC).", "G₀W₀@HSE06 quasiparticle energies with their ground state (12 atoms, 54 k-points, 740 bands, 100 eV screening cutoff): 40 s on 60 vCPUs (Intel Xeon).", "G₀W₀@HSE06 quasiparticle energies with their ground state (12 atoms, 2 k-points, 740 bands, 100 eV screening cutoff): 34 s on 4 vCPUs (AMD EPYC).", "G₀W₀@HSE06 quasiparticle energies with their ground state, 3 runs (12 atoms, 2 k-points): from 3.0 min (792 bands, 105 eV screening cutoff) to 18 min (2,949 bands, 260 eV screening cutoff) on 16 vCPUs (AMD EPYC), summing to 28 min.", "r²SCAN single point with band energies, 3 runs (12 atoms): from 10 s (90 k-points, bands at 4 k-points) to 14 s (90 k-points, bands at 19 k-points) on 4 vCPUs (AMD EPYC), summing to 36 s.", "r²SCAN+SOC single point with band energies, 2 runs (12 atoms, 54 k-points): 8 s (bands at 9 k-points) and 13 s (with a search for the band edges over many further k-points) on 16 vCPUs (AMD EPYC).", "Together these used 8.6 vCPU-hours."]}}